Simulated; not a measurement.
{"formula": "Sr2MnMoO6", "space_group": "P2_1/c", "property": "electronic permittivity and Born charges", "method": {"name": "HSE06 perturbation theory, with the ions held, on the structure from r²SCAN+U (U = 1.7 eV on Mn and 2.7 eV on Mo), in its magnetic order", "program": "dft", "known_error": "In our tests of HSE06 on 15 magnetic insulators, beside four in which it gave no value or didn't finish, the electronic permittivity was typically 6% from the measured one, and no crystal's mean error was much over 10%, except in two compounds of Eu, whose values were 20 and 51% too high."}, "notes": ["The indices and the reflectance, at normal incidence, hold well below the gap and above the vibrations, and the polarisability is by Clausius and Mossotti's relation. A single permittivity is a mean over directions, and the single index and the reflectance follow from the mean electronic permittivity. The principal indices are listed lowest first, and the birefringence is their spread.", "Tensors have x along a and y in the plane of a and b, and a Born tensor is that of the atom at its site's listed position, with a row for each direction of the field. An element's sites are numbered in the structure's order.", "The structure's stability wasn't tested in HSE06.", "The remaining notes are on the crystal's structure and ground state.", "In our tests on oxides of divalent Mn or Ni, the gap in r²SCAN with a U was mostly too narrow, by up to 1.8 eV.", "r²SCAN+U can choose the wrong magnetic order, or give one to a crystal that really has none."], "caution": "Some of these results are doubtful; see the notes after them.", "structure": {"cell": {"a": 5.662, "b": 5.676, "c": 9.788, "beta": 125.23}, "sites": [["Sr", "4e", 0.2543, 0.0281, 0.7495], ["Mn", "2a", 0, 0, 0], ["Mo", "2d", 0.5, 0, 0.5], ["O", "4e", 0.2011, 0.0128, 0.2642], ["O", "4e", 0.2655, 0.7047, 0.0321], ["O", "4e", 0.3317, 0.2317, 0.034]], "relaxed_in": "r²SCAN+U (U = 1.7 eV on Mn and 2.7 eV on Mo)", "starting_structure": "a measured one from the Crystallography Open Database"}, "values": {"electronic_permittivity": 4.81, "refractive_index": 2.19, "principal_refractive_indices": [2.191, 2.194, 2.198], "birefringence": 0.008, "reflectance_below_the_gap": 0.14, "electronic_polarisability_Å3_per_formula_unit": 17.2, "electronic_permittivity_tensor": [[4.82, 0, -0.02], [0, 4.81, 0], [-0.02, 0, 4.81]], "born_charges_e": [{"site": "Sr", "mean": 2.55, "tensor": [[2.59, -0.13, -0.1], [-0.15, 2.53, 0.06], [0.07, 0.12, 2.53]]}, {"site": "Mn", "mean": 3.03, "tensor": [[3.04, -0.29, 0.43], [0.27, 3.02, 0], [-0.39, 0.08, 3.04]]}, {"site": "Mo", "mean": 7.87, "tensor": [[7.86, 0.02, 0.09], [-0.19, 7.86, -0.1], [-0.21, 0.02, 7.89]]}, {"site": "O1", "mean": -2.67, "tensor": [[-1.89, 0.01, -0.49], [-0.06, -1.74, 0.12], [-0.32, 0.1, -4.38]]}, {"site": "O2", "mean": -2.66, "tensor": [[-3.34, 1.32, 0.16], [1.21, -2.83, -0.13], [0.28, -0.18, -1.8]]}, {"site": "O3", "mean": -2.68, "tensor": [[-2.8, -1.2, 0.17], [-1.37, -3.42, 0.25], [0.27, 0.31, -1.82]]}]}, "ground_state": {"method": "r²SCAN+U", "program": "dft", "energy_above_hull_meV_per_atom": 0, "magnetic_order": "antiferromagnetic"}, "notes_on_the_results": {"notes": ["Where the gap without exact exchange is narrow or closed, as it is here, HSE06's electronic permittivity can be far off."]}, "run_times": {"this_property": ["HSE06 single point (40 atoms, 16 k-points, spin-polarised): 99 s on 16 vCPUs (AMD EPYC).", "HSE06 DFPT permittivity and Born charges with their ground state (40 atoms, 16 k-points, spin-polarised): 93 min on 32 vCPUs (Intel Xeon).", "Together these used 50 vCPU-hours."]}}